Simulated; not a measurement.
{"material": "Bi(0001) on Li₃PO₄(010) (lithiophosphate structure)", "family": "metal films on oxides and halides", "design": {"metal": "Bi(0001)", "substrate": "Li3PO4(010)"}, "interface": "Bi(0001) on Li₃PO₄(010) (lithiophosphate structure)", "metal_structure": "α-arsenic", "model": "A clean film on a clean face, at 0 K. It is strained to a common cell with at least six of its atoms to a layer, and never to a smaller one or a multiple of that, even where the two lattices match, so it usually meets the face at many different sites. The work of adhesion is the work to part them, or twice the metal's surface energy if that is less. The contact angle follows from it by the Young–Dupré equation.", "method": "r²SCAN+rVV10 with PAW at 450 eV, in the DFT code. The learned potential PET-MAD searched for the face's reconstruction and the film's placing, and DFT relaxed the lowest that it found, with the ceramic's lower half held and the film's outer layers rigid. There is no dipole correction. Each material's crystal and surface energy, and an insulator's band edges, were calculated once beforehand, and aren't among this design's timed runs.", "check_against_measurements": {"summary": "The work of adhesion was compared with published wetting, mostly read at second hand (Harding 1970, Ogino 1973, Li 1992, Gladkikh 2015, and others). Nearly all is of liquid drops, whose works were divided by 0.78, the median ratio of the liquids' measured tensions to the calculated surface energies. On 46 pairs, changes were 0.73 J/m² off, against 0.84 for predicting none, but changes of substrate alone were no better than predicting none, and Fe, Co and Ni on silica came out about 1 J/m² too low. So the least change is supported only for a change of metal. A single contact angle, fitted to all pairs, does better, at 0.60. Pairs that reacted in the laboratory were left out, though some are allowed here, such as Ti on MgO. The angle was not scored, and the height and the barrier are unchecked. Three pairs that were found later, on Y₂O₃ and BaTiO₃, were missed by 0.4 to 0.6 J/m², and leave those figures nearly as they are. Only 16 of the listed crystals were compared, so the rest are unchecked, as are films of Sb, Bi and compounds.", "properties": {"work of adhesion": {"bar": "missed, with an error in a change of 0.73 J/m² where at most 0.45 was allowed, and 73% of signs right where 80% were needed", "least_change_taken_as_resolved": "0.8 J/m²"}}, "failed": {"a work of adhesion's change between two substrates": "an error in a change of 0.68 J/m², against a bar of 0.45 and 0.60 for predicting no change"}}, "known_limit": "The work to part is the strained film's, while the metal's surface energy is the unstrained one. The contact angle, the cap on the work of adhesion and any interface energy therefore mix the two, and may be biased where the strain changes the film's area by over 5%, as it does in this cell. The size of that bias wasn't calculated.", "warnings": ["There is no spin–orbit coupling, which weakens the bonds of metallic bismuth, and lowers the conduction edge of a compound of lead or bismuth."], "work_of_adhesion_J_per_m2": 0.25, "work_to_part_J_per_m2": 0.25, "work_to_part_before_sides_relax_J_per_m2": 0.26, "work_to_part_by_PET_MAD_J_per_m2": 0.09, "given_back_as_sides_relax_J_per_m2": {"film": 0.0, "ceramic": 0.0}, "contact_angle_degrees": 100, "metal_surface_energy_J_per_m2": 0.31, "ceramic_surface_energy_mean_of_both_faces_J_per_m2": 0.69, "first_layer_above_highest_ceramic_atom_angstrom": 2.95, "first_layer_to_nearest_ceramic_atom": {"Bi–Li": {"least_angstrom": 3.08, "mean_angstrom": 3.41, "film_atoms": 6, "film_atoms_near_the_least": 3, "near_means_within_angstrom": 0.35}, "Bi–O": {"least_angstrom": 3.1, "mean_angstrom": 3.36, "film_atoms": 6, "film_atoms_near_the_least": 5, "near_means_within_angstrom": 0.35}, "Bi–P": {"least_angstrom": 3.74, "mean_angstrom": 4.33, "film_atoms": 6, "film_atoms_near_the_least": 2, "near_means_within_angstrom": 0.35}}, "in_the_top_angstrom_of_a_cell_of_the_bare_face": "3 O, 3 Li and 1 P", "area_angstrom2": 116.6, "film_principal_strains": [0.0649, 0.0313], "angle_as_laid_between_film_shortest_in_plane_bond_and_face_shortest_repeat_degrees": 0.0, "k_mesh": [5, 1, 1], "electron_barrier_with_HSE06_edges_eV": 4.86, "ceramic_HSE06_gap_on_its_mesh_eV": 8.09, "barrier_range_over_the_middle_atoms_eV": 0.18, "barrier_definition": "The bulk's HSE06 conduction edge, lined up on the electrostatic potential at the slab's middle atoms, less the slab's r²SCAN+rVV10 Fermi level. The range is the span of those atoms' line-ups. That span is between single sites of a thin, relaxed slab, and isn't the mean's error. In 173 test designs the innermost atoms alone moved the mean by at most about 0.25 eV.", "bulk_HSE06_and_r2SCAN_edges_seconds_on_16_CPUs": 37, "crystals": ["Li₃PO₄ is indexed in Pmn21, with a = 6.056 Å, b = 5.193 Å, c = 4.814 Å, as DFT relaxed it. It started from the Crystallography Open Database's entry 9012500, which PET-MAD relaxed first.", "Bi is indexed in R-3m, with a = 4.521 Å, c = 12.034 Å, as DFT relaxed it. It started from the Crystallography Open Database's entry 9009658, which PET-MAD relaxed first."], "structure_relaxed_by_PET_MAD": {"cell_angstrom": [[4.814, 0.0, 0.0], [0.0, 24.224, 0.0], [0.0, 0.0, 32.244]], "elements": ["Li", "Li", "Li", "Li", "Li", "Li", "Li", "Li", "O", "O", "O", "O", "O", "O", "O", "O", "O", "O", "O", "O", "P", "P", "P", "P", "Li", "Li", "Li", "Li", "O", "O", "O", "O", "O", "O", "O", "O", "Li", "Li", "Li", "Li", "P", "P", "P", "P", "O", "O", "O", "O", "O", "O", "O", "O", "O", "O", "O", "O", "Li", "Li", "Li", "Li", "Li", "Li", "Li", "Li", "Li", "Li", "Li", "Li", "Li", "Li", "Li", "Li", "O", "O", "O", "O", "O", "O", "O", "O", "O", "O", "O", "O", "P", "P", "P", "P", "Li", "Li", "Li", "Li", "O", "O", "O", "O", "O", "O", "O", "O", "Li", "Li", "Li", "Li", "P", "P", "P", "P", "O", "O", "O", "O", "O", "O", "O", "O", "O", "O", "O", "O", "Li", "Li", "Li", "Li", "Li", "Li", "Li", "Li", "Bi", "Bi", "Bi", "Bi", "Bi", "Bi", "Bi", "Bi", "Bi", "Bi", "Bi", "Bi", "Bi", "Bi", "Bi", "Bi", "Bi", "Bi", "Bi", "Bi", "Bi", "Bi", "Bi", "Bi", "Bi", "Bi", "Bi", "Bi", "Bi", "Bi", "Bi", "Bi", "Bi", "Bi", "Bi", "Bi"], "positions_angstrom": [[0.079, 1.494, 5.554], [0.079, 7.551, 5.554], [0.079, 13.607, 5.554], [0.079, 19.663, 5.554], [0.078, 4.559, 5.559], [0.078, 10.615, 5.559], [0.078, 16.672, 5.559], [0.078, 22.728, 5.559], [1.936, 1.28, 5.5], [1.936, 7.336, 5.5], [1.936, 13.392, 5.5], [1.936, 19.448, 5.5], [1.937, 4.775, 5.501], [1.937, 10.831, 5.501], [1.937, 16.888, 5.501], [1.937, 22.944, 5.501], [3.994, 0.001, 6.161], [3.994, 6.057, 6.161], [3.994, 12.113, 6.161], [3.994, 18.169, 6.161], [2.44, -0.0, 6.186], [2.44, 6.056, 6.186], [2.44, 12.112, 6.186], [2.44, 18.168, 6.186], [2.407, 3.028, 6.254], [2.407, 9.084, 6.254], [2.407, 15.14, 6.254], [2.407, 21.196, 6.254], [4.375, 3.028, 6.551], [4.375, 9.084, 6.551], [4.375, 15.14, 6.551], [4.375, 21.196, 6.551], [1.975, 24.224, 7.674], [1.975, 6.055, 7.674], [1.975, 12.112, 7.674], [1.975, 18.168, 7.674], [0.003, -0.0, 7.948], [0.003, 6.056, 7.948], [0.003, 12.112, 7.948], [0.003, 18.168, 7.948], [0.051, 3.028, 8.024], [0.051, 9.084, 8.024], [0.051, 15.14, 8.024], [0.051, 21.196, 8.024], [1.588, 3.029, 8.049], [1.588, 9.085, 8.049], [1.588, 15.141, 8.049], [1.588, 21.197, 8.049], [4.346, 1.761, 8.741], [4.346, 7.818, 8.741], [4.346, 13.874, 8.741], [4.346, 19.93, 8.741], [4.346, 4.295, 8.741], [4.346, 10.351, 8.741], [4.346, 16.407, 8.741], [4.346, 22.463, 8.741], [2.415, 1.497, 8.813], [2.415, 7.553, 8.813], [2.415, 13.609, 8.813], [2.415, 19.665, 8.813], [2.415, 4.559, 8.813], [2.415, 10.615, 8.813], [2.415, 16.671, 8.813], [2.415, 22.727, 8.813], [0.008, 1.532, 10.617], [0.006, 7.593, 10.621], [0.003, 13.644, 10.621], [0.006, 19.702, 10.618], [0.005, 4.52, 10.619], [0.002, 10.58, 10.62], [0.006, 16.632, 10.622], [0.007, 22.69, 10.62], [1.941, 1.267, 10.685], [1.939, 7.327, 10.693], [1.937, 13.379, 10.693], [1.94, 19.432, 10.685], [1.941, 4.791, 10.685], [1.938, 10.844, 10.691], [1.942, 16.896, 10.694], [1.943, 22.956, 10.687], [3.998, 0.0, 11.383], [3.996, 6.059, 11.381], [3.992, 12.113, 11.391], [3.997, 18.166, 11.384], [2.459, 0.0, 11.402], [2.458, 6.056, 11.404], [2.453, 12.111, 11.412], [2.458, 18.167, 11.406], [2.406, 3.027, 11.479], [2.399, 9.091, 11.49], [2.399, 15.136, 11.491], [2.408, 21.194, 11.478], [4.382, 3.022, 11.748], [4.382, 9.088, 11.759], [4.382, 15.137, 11.76], [4.383, 21.199, 11.749], [1.968, 0.0, 12.876], [1.967, 6.051, 12.878], [1.959, 12.108, 12.884], [1.968, 18.171, 12.88], [0.002, -0.001, 13.185], [0.003, 6.048, 13.179], [-0.013, 12.11, 13.193], [0.002, 18.171, 13.183], [0.03, 3.027, 13.236], [0.023, 9.088, 13.247], [0.023, 15.137, 13.248], [0.032, 21.195, 13.236], [1.583, 3.026, 13.266], [1.577, 9.09, 13.289], [1.577, 15.139, 13.291], [1.586, 21.198, 13.266], [4.332, 1.752, 13.928], [4.327, 7.801, 13.925], [4.322, 13.866, 13.941], [4.339, 19.913, 13.916], [4.335, 4.309, 13.913], [4.321, 10.357, 13.941], [4.326, 16.421, 13.93], [4.333, 22.471, 13.928], [2.478, 1.53, 13.88], [2.476, 7.583, 13.861], [2.464, 13.624, 13.913], [2.478, 19.7, 13.903], [2.475, 4.523, 13.905], [2.46, 10.598, 13.942], [2.472, 16.649, 13.885], [2.48, 22.696, 13.876], [5.123, 40.232, 17.164], [2.738, 36.223, 17.208], [5.127, 32.177, 17.168], [2.703, 28.149, 17.227], [5.1, 24.081, 17.188], [2.693, 44.276, 17.219], [2.72, 41.555, 18.68], [5.147, 37.548, 18.686], [2.731, 33.505, 18.668], [5.112, 29.484, 18.704], [2.696, 25.422, 18.685], [5.099, 45.606, 18.695], [5.12, 42.8, 21.12], [2.713, 38.763, 21.12], [5.12, 34.725, 21.12], [2.713, 30.688, 21.12], [5.12, 26.65, 21.12], [2.713, 22.613, 21.12], [5.12, 40.108, 22.733], [2.713, 36.071, 22.733], [5.12, 32.034, 22.733], [2.713, 27.996, 22.733], [5.12, 23.959, 22.733], [2.713, 44.146, 22.733], [2.713, 41.454, 25.131], [5.12, 37.417, 25.131], [2.713, 33.379, 25.131], [5.12, 29.342, 25.131], [2.713, 25.305, 25.131], [5.12, 45.492, 25.131], [5.12, 42.8, 26.744], [2.713, 38.763, 26.744], [5.12, 34.725, 26.744], [2.713, 30.688, 26.744], [5.12, 26.65, 26.744], [2.713, 22.613, 26.744]]}, "structure_relaxed_by_DFT": {"cell_angstrom": [[4.814, 0.0, 0.0], [0.0, 24.224, 0.0], [0.0, 0.0, 32.244]], "elements": ["Li", "Li", "Li", "Li", "Li", "Li", "Li", "Li", "O", "O", "O", "O", "O", "O", "O", "O", "O", "O", "O", "O", "P", "P", "P", "P", "Li", "Li", "Li", "Li", "O", "O", "O", "O", "O", "O", "O", "O", "Li", "Li", "Li", "Li", "P", "P", "P", "P", "O", "O", "O", "O", "O", "O", "O", "O", "O", "O", "O", "O", "Li", "Li", "Li", "Li", "Li", "Li", "Li", "Li", "Li", "Li", "Li", "Li", "Li", "Li", "Li", "Li", "O", "O", "O", "O", "O", "O", "O", "O", "O", "O", "O", "O", "P", "P", "P", "P", "Li", "Li", "Li", "Li", "O", "O", "O", "O", "O", "O", "O", "O", "Li", "Li", "Li", "Li", "P", "P", "P", "P", "O", "O", "O", "O", "O", "O", "O", "O", "O", "O", "O", "O", "Li", "Li", "Li", "Li", "Li", "Li", "Li", "Li", "Bi", "Bi", "Bi", "Bi", "Bi", "Bi", "Bi", "Bi", "Bi", "Bi", "Bi", "Bi", "Bi", "Bi", "Bi", "Bi", "Bi", "Bi", "Bi", "Bi", "Bi", "Bi", "Bi", "Bi", "Bi", "Bi", "Bi", "Bi", "Bi", "Bi", "Bi", "Bi", "Bi", "Bi", "Bi", "Bi"], "positions_angstrom": [[0.079, 1.494, 5.554], [0.079, 7.551, 5.554], [0.079, 13.607, 5.554], [0.079, 19.663, 5.554], [0.078, 4.559, 5.559], [0.078, 10.615, 5.559], [0.078, 16.672, 5.559], [0.078, 22.728, 5.559], [1.936, 1.28, 5.5], [1.936, 7.336, 5.5], [1.936, 13.392, 5.5], [1.936, 19.448, 5.5], [1.937, 4.775, 5.501], [1.937, 10.831, 5.501], [1.937, 16.888, 5.501], [1.937, 22.944, 5.501], [3.994, 0.001, 6.161], [3.994, 6.057, 6.161], [3.994, 12.113, 6.161], [3.994, 18.169, 6.161], [2.44, -0.0, 6.186], [2.44, 6.056, 6.186], [2.44, 12.112, 6.186], [2.44, 18.168, 6.186], [2.407, 3.028, 6.254], [2.407, 9.084, 6.254], [2.407, 15.14, 6.254], [2.407, 21.196, 6.254], [4.375, 3.028, 6.551], [4.375, 9.084, 6.551], [4.375, 15.14, 6.551], [4.375, 21.196, 6.551], [1.975, 24.224, 7.674], [1.975, 6.055, 7.674], [1.975, 12.112, 7.674], [1.975, 18.168, 7.674], [0.003, -0.0, 7.948], [0.003, 6.056, 7.948], [0.003, 12.112, 7.948], [0.003, 18.168, 7.948], [0.051, 3.028, 8.024], [0.051, 9.084, 8.024], [0.051, 15.14, 8.024], [0.051, 21.196, 8.024], [1.588, 3.029, 8.049], [1.588, 9.085, 8.049], [1.588, 15.141, 8.049], [1.588, 21.197, 8.049], [4.346, 1.761, 8.741], [4.346, 7.818, 8.741], [4.346, 13.874, 8.741], [4.346, 19.93, 8.741], [4.346, 4.295, 8.741], [4.346, 10.351, 8.741], [4.346, 16.407, 8.741], [4.346, 22.463, 8.741], [2.415, 1.497, 8.813], [2.415, 7.553, 8.813], [2.415, 13.609, 8.813], [2.415, 19.665, 8.813], [2.415, 4.559, 8.813], [2.415, 10.615, 8.813], [2.415, 16.671, 8.813], [2.415, 22.727, 8.813], [0.005, 1.534, 10.613], [0.001, 7.592, 10.61], [-0.0, 13.642, 10.613], [0.001, 19.702, 10.611], [0.001, 4.517, 10.615], [-0.001, 10.587, 10.612], [0.001, 16.632, 10.612], [0.003, 22.695, 10.612], [1.934, 1.269, 10.682], [1.931, 7.326, 10.683], [1.93, 13.383, 10.682], [1.931, 19.432, 10.68], [1.931, 4.79, 10.682], [1.93, 10.849, 10.682], [1.931, 16.896, 10.685], [1.933, 22.962, 10.686], [3.992, 0.003, 11.375], [3.989, 6.057, 11.368], [3.984, 12.115, 11.383], [3.989, 18.165, 11.37], [2.452, 0.004, 11.402], [2.45, 6.058, 11.396], [2.444, 12.116, 11.402], [2.449, 18.166, 11.397], [2.406, 3.023, 11.468], [2.395, 9.09, 11.469], [2.395, 15.136, 11.479], [2.402, 21.202, 11.461], [4.372, 3.021, 11.74], [4.368, 9.091, 11.73], [4.371, 15.135, 11.738], [4.37, 21.198, 11.727], [1.961, 0.007, 12.876], [1.958, 6.058, 12.869], [1.943, 12.117, 12.87], [1.956, 18.169, 12.87], [-0.011, 0.009, 13.164], [-0.01, 6.05, 13.157], [-0.026, 12.114, 13.19], [-0.014, 18.178, 13.161], [0.026, 3.028, 13.226], [0.008, 9.091, 13.216], [0.008, 15.137, 13.224], [0.02, 21.2, 13.213], [1.58, 3.019, 13.247], [1.56, 9.086, 13.262], [1.562, 15.141, 13.275], [1.573, 21.21, 13.241], [4.324, 1.76, 13.928], [4.3, 7.804, 13.89], [4.304, 13.874, 13.928], [4.331, 19.918, 13.896], [4.337, 4.315, 13.9], [4.305, 10.356, 13.916], [4.301, 16.424, 13.899], [4.31, 22.475, 13.897], [2.46, 1.528, 13.918], [2.443, 7.581, 13.887], [2.44, 13.622, 13.928], [2.458, 19.706, 13.869], [2.466, 4.525, 13.869], [2.442, 10.601, 13.906], [2.443, 16.654, 13.901], [2.452, 22.702, 13.895], [5.17, 40.177, 16.858], [2.746, 36.154, 16.892], [5.176, 32.106, 16.864], [2.737, 28.102, 16.905], [5.163, 24.006, 16.81], [2.745, 44.243, 16.921], [2.768, 41.509, 18.396], [5.16, 37.47, 18.394], [2.772, 33.436, 18.399], [5.146, 29.407, 18.42], [2.749, 25.35, 18.344], [5.158, 45.563, 18.419], [5.142, 42.829, 20.681], [2.735, 38.791, 20.681], [5.142, 34.754, 20.681], [2.735, 30.716, 20.681], [5.142, 26.679, 20.681], [2.735, 22.642, 20.681], [5.142, 40.137, 22.294], [2.735, 36.1, 22.294], [5.142, 32.062, 22.294], [2.735, 28.025, 22.294], [5.142, 23.987, 22.294], [2.735, 44.174, 22.294], [2.735, 41.483, 24.692], [5.142, 37.445, 24.692], [2.735, 33.408, 24.692], [5.142, 29.37, 24.692], [2.735, 25.333, 24.692], [5.142, 45.52, 24.692], [5.142, 42.829, 26.305], [2.735, 38.791, 26.305], [5.142, 34.754, 26.305], [2.735, 30.716, 26.305], [5.142, 26.679, 26.305], [2.735, 22.642, 26.305]]}, "run_times": ["search of a film's placings with PET-MAD (164 atoms): 95 s on 16 vCPUs (AMD EPYC).", "r²SCAN+rVV10 relaxation of a slab, 5 runs (36 to 164 atoms): 28 to 334 s each on 16 vCPUs (AMD EPYC, Intel Xeon).", "r²SCAN+rVV10 levels of a slab (164 atoms): 177 s on 16 vCPUs (Intel Xeon)."]}